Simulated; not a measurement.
{"reaction": "[TiF(OH)₃(H₂O)₂] + H⁺ + e⁻ ⇌ [TiF(OH)₂(H₂O)₃]", "what": "Reduction of Ti(IV) with 1 × fluoride, at a net charge of 0, to Ti(III), with a proton for each electron", "ligand": {"name": "fluoride", "as_a_neutral_molecule": "HF", "SMILES_without_its_movable_protons,_and_with_its_donors_numbered": "[F-:1]"}, "about": "An equilibrium in water at 25 °C and infinite dilution, of the sort that decides what wet etches, cleans and polishes dissolve and keep in solution. A complex here has one central atom, and is given in its lowest form found, with whatever number of bound waters that has. Ions and ligands are crossed to fill series, so many of these species would really precipitate, polymerise or react further, or form too slowly to be seen, and none of that is considered.", "series": ["Reduction of M(IV) with 1 × fluoride, at a net charge of 0, to M(III), with a proton for each electron", "Reduction of Ti(IV) with 1 × L, at a net charge of 0, to Ti(III), with a proton for each electron", "Reduction of Ti(IV) with n × fluoride, at a net charge of 0, to Ti(III), with a proton for each electron", "Reduction of Ti(IV) with 1 × fluoride, at a net charge of q, to Ti(III), with a proton for each electron"], "method": {"solvent": "There are two models of the water, both inside a continuum. The fuller one gives each solute 12 explicit outer waters, beyond any that are bound to its centre. The other has no outer waters. The continuum has no hydrogen bonds, and hydrates small or highly charged ions too weakly, so without outer waters a reaction that neutralises charge is often too favourable by many powers of ten.", "structures": "The learned potential OrbMol-v2, with a cheap continuum and corrections from DFT, searched the number of bound waters, the donors, the protons' places, the shape and the conformation. The lowest forms were then relaxed in B3LYP-D4 by PySCF, in C-PCM water with SMD's radii, with def2-SVP on H to F, def2-TZVP on heavier atoms (less the main groups' f functions), and diffuse functions on N, chalcogens and halogens. They were ranked by their free energy in ωB97M-V, the main method, less 8 kJ/mol for each bound water, which is our estimate of its gain from outer waters. The lowest was given outer waters, as were any close second and any likely form with one or two more bound waters, which may last only among outer ones. The lowest of those was then taken, by that method and the potential's vibrations, or by DFT's own where those were in doubt. It's used in every method. The model with no outer waters uses the form from which that cluster was begun, which needn't be its own lowest. Except under its clusters, a species is described below as it is with no outer waters.", "outer_waters": "The learned potential searched about 250 arrangements of the outer waters on that form, and B3LYP-D4 relaxed the whole of the likeliest cluster in which the solute keeps its protons and ligands. Its vibrations are from one-sided differences of DFT's forces, less the potential's estimate of their anharmonic error. A solute X has the chemical potential of X(H₂O)₁₂, less that of (H₂O)₁₂ at a twelfth of the liquid's concentration. One minimum so stands for the liquid's many arrangements. Bound waters may come off as it relaxes, which leaves more than 12 outer ones, and those further ones are subtracted at water's own chemical potential. The solute's conformation isn't searched again among the waters, so it may keep an inner hydrogen bond that they would really open. A free ligand, or an ion with only water's ligands, usually has the mean of two or three independent searches. Any CCSD(T) value with outer waters is ωB97M-V's, plus what CCSD(T) changes in the reaction without them, in which each proton is for this counted as H₃O⁺ less H₂O. There is none if a species has another form among the waters.", "free_energies": "All methods share the terms for nuclear motion: a rigid rotor with B3LYP-D4's unscaled harmonic vibrations, from differences of its forces, with Grimme's free-rotor entropy for modes under about 100 cm⁻¹. Small imaginary wavenumbers, which waters' nearly free turns often give, count as real. The terms include the spin's multiplicity and the symmetry number, which for a complex and its clusters is that of its donors on the nearest ideal polyhedron, halved if it's chiral and its ligand isn't. A linear complex has the whole molecule's, if that is larger. Other forms, conformers and orbital degeneracy aren't counted. Solutes are at 1 mol/L, and water is the pure liquid.", "stand_ins": "So it searched again, with a closed-shell element standing in for the centre, for the outer waters of [TiF(OH)₃(H₂O)₂], and for the outer waters of [TiF(OH)₂(H₂O)₃]. DFT relaxed both results with the real element, and the second was taken if it was clearly lower or a new form.", "energies": "Final energies are single points by PySCF, in the def2-TZVPD basis with density fitting, in SMD's continuum of water at 25 °C, with SMD18's radii for Br and I and at least 2 Å for each metal. Elements past Kr have def2's scalar-relativistic core potentials, and there is no other relativity, no spin–orbit coupling and no counterpoise correction. The second continuum is C-PCM, with 1.2 times the van der Waals radii (1.32 Å for H, and at least 2.4 Å for metals) and no surface tensions. The values in a vacuum are on the same structures. There most ions with two or more negative charges don't bind their last electrons, which only the basis holds in. Open shells are unrestricted. Several fillings of the centre's open shell were tried where its levels lie close.", "water": "With outer waters, a water molecule's chemical potential is the step from (H₂O)₁₂ to (H₂O)₁₃, by the means of about 16 searches of each. Without them, it's that of one molecule in the continuum, at 55.34 mol/L.", "electrons": "The electron is at the standard hydrogen electrode, with H₂ gas at 1 bar calculated in the same method.", "properties": "Charges, spins and Wiberg's bond orders are of ωB97M-V's orbitals in SMD, in intrinsic atomic orbitals that are built on the free atoms' Hartree–Fock orbitals. The frontier levels are that calculation's too, where the lowest empty one is often a diffuse state, and the dipole is about the centre of mass.", "tests": "Of 464 species that were searched again with twice the starts, 13 came out over 14 kJ/mol lower with outer waters, which is 2.5 powers of ten in a constant, and 13 as much higher. The largest fall was 25 kJ/mol. Of 925 searches of outer waters on ions that had several, 1 ended over 25 kJ/mol above their middle one, or the lower of two. Such a stray is left out, but wouldn't be noticed in a complex with a ligand, which nearly always has only one. In 189 reactions with no outer waters, ωB97M-V/def2-QZVPPD was 2.9 kJ/mol from the main method on average (4.2% of their free energies' mean size). In 189 reactions with no outer waters, ωB97M-V by Psi4 was 0.9 kJ/mol from the main method on average (1.3% of their free energies' mean size).", "runs": "The runs below include those on rival forms, whose warnings needn't apply to the forms that are used."}, "results": [{"model": "with 12 outer waters", "equation": "[TiF(OH)₃(H₂O)₂] + H⁺ + e⁻ ⇌ [TiF(OH)₂(H₂O)₃]", "known_error": "Against 76 potentials that were measured, or follow from measured constants, ωB97M-V's values with 12 outer waters were 0.20 V off on average (34% of their mean size), with a mean error of +0.12. The other methods' average misses were: PBE0-D3(BJ) 0.19, r²SCAN-D4 0.31, CCSD(T) 0.08 (on 12). Between like-charged cases that differ only in the ion or the ligand, the 104 changes were off by 35% of their measured mean size, and 96% of the 83 of 0.2 V or more had the right sign. Within one oxidation state, the 46 changes were off by 14% of their measured mean size, and 100% of the 35 of 0.2 V or more had the right sign. The check of ωB97M-V, whose marks were 0.3 V, 50% and 85%, was passed. For the 4 with this case's charges, the mean error was +0.08. Too few have this ion or this ligand to give an error for those.", "scatter": "Independent searches of one solute's outer waters scatter by about 6 kJ/mol, which here is a standard deviation of about 0.08 in the value.", "standard potential against the hydrogen electrode, in V": {"ωB97M-V": 0.05, "PBE0-D3(BJ)": -0.1, "r²SCAN-D4": -0.68}, "agreement": "The 3 methods differ in sign, and span 0.73. They share the structures and the model of the water, whose errors aren't in that spread."}, {"model": "with no outer waters", "equation": "[TiF(OH)₃(H₂O)₂] + H⁺ + e⁻ ⇌ [TiF(OH)₂(H₂O)₃]", "known_error": "Against 76 potentials that were measured, or follow from measured constants, ωB97M-V's values with no outer waters were 0.47 V off on average (83% of their mean size), with a mean error of +0.43. The other methods' average misses were: PBE0-D3(BJ) 0.36, r²SCAN-D4 0.27, LC-ωPBE-D3(BJ) 0.44, CCSD(T) 0.29 (on 12). Between like-charged cases that differ only in the ion or the ligand, the 104 changes were off by 29% of their measured mean size, and 99% of the 83 of 0.2 V or more had the right sign. Within one oxidation state, the 46 changes were off by 18% of their measured mean size, and 100% of the 35 of 0.2 V or more had the right sign. The check of ωB97M-V, whose marks were 0.3 V, 50% and 85%, was missed. For the 4 with this case's charges, the mean error was +0.25. Too few have this ion or this ligand to give an error for those.", "standard potential against the hydrogen electrode, in V": {"ωB97M-V": -0.28, "PBE0-D3(BJ)": -0.45, "r²SCAN-D4": -0.96, "LC-ωPBE-D3(BJ)": -0.2}, "agreement": "The 4 methods agree in sign, and span 0.76, or 271% of ωB97M-V's value. They share the structures and the model of the water, whose errors aren't in that spread.", "in_another_continuum": {"ωB97M-V in C-PCM": -0.37}}], "change_per_unit_of_pH_V": -0.059, "free_energy's_parts_kJ_per_mol, with H₂ as the reductant": {"ωB97M-V energy in a vacuum": 31.3, "ωB97M-V SMD solvation": -30.7, "B3LYP-D4 nuclear motion, with spin and symmetry": 26.8, "total with no outer waters": 27.4, "ωB97M-V change to the model with outer waters": -32.1, "total with 12 outer waters": -4.7}, "species": [{"species": "[TiF(OH)₃(H₂O)₂]", "spin": "singlet", "coordination_number": 6, "shape": "distorted octahedral", "opposite_each_other": ["F and OH", "H₂O and OH", "H₂O and OH"], "bonds_to_the_centre": [{"donor": "F", "B3LYP-D4_lengths_Å": [1.873], "ωB97M-V_bond_orders": [0.64]}, {"donor": "OH", "B3LYP-D4_lengths_Å": [1.831, 1.835, 1.875], "ωB97M-V_bond_orders": [0.99, 0.97, 0.83]}, {"donor": "H₂O", "B3LYP-D4_lengths_Å": [2.28, 2.376], "ωB97M-V_bond_orders": [0.24, 0.19]}], "ωB97M-V_charges_e": {"Ti": 1.53, "F": -0.58, "H₂O, on average": 0.13, "OH, on average": -0.4}, "most_positive_proton": {"on": "O", "ωB97M-V_charge_e": 0.431, "B3LYP-D4_bond_length_Å": 0.971}, "ωB97M-V_levels_eV": {"highest filled": -11.043, "lowest empty": 0.567}, "ωB97M-V_dipole_D": 9.76, "ωB97M-V_SMD_solvation_energy_kJ_per_mol": -130.2, "B3LYP-D4_zero_point_energy_kJ_per_mol": 231.0, "symmetry_number": 1, "searched": {"relaxations by the learned potential": 264, "constitutions ranked by DFT": 16, "forms that DFT began to relax": 8}, "other_forms": [{"form": "[TiF(OH)₃(H₂O)]", "spin": "singlet", "shape": "trigonal bipyramidal", "donors": {"F": 1, "OH": 3, "H₂O": 1}, "free_energy_above_it_with_no_outer_waters_kJ_per_mol": {"ωB97M-V": -4.7, "PBE0-D3(BJ)": -9.8, "r²SCAN-D4": -3.2, "LC-ωPBE-D3(BJ)": -10.2}}, {"form": "[TiF(OH)₃]", "spin": "singlet", "shape": "tetrahedral", "donors": {"F": 1, "OH": 3}, "free_energy_above_it_with_no_outer_waters_kJ_per_mol": {"ωB97M-V": -4.5, "PBE0-D3(BJ)": -14.3, "r²SCAN-D4": -0.4, "LC-ωPBE-D3(BJ)": -15.6}}], "B3LYP-D4_harmonic_wavenumbers_cm⁻¹": "93 100 111 121 134 150 168 181 196 207 221 230 243 253 273 284 356 394 489 513 527 555 568 582 640 668 686 1561 1563 3754 3758 3783 3789 3798 3833 3837", "B3LYP-D4_atoms_Å": "Ti 0.000 0.000 0.000; F -0.182 1.436 -1.188; O -1.101 -0.974 -1.743; O -1.542 0.343 0.926; O 1.219 0.700 1.178; O 1.868 -0.320 -1.434; O 0.251 -1.826 0.341; H 0.799 -2.061 1.106; H 2.172 0.644 0.999; H -1.924 -0.308 1.536; H 1.791 0.156 -2.276; H 2.004 -1.250 -1.675; H -0.840 -1.890 -1.927; H -1.031 -0.501 -2.588", "forms_compared_with_outer_waters": {"about": "Each is from its own search, and as DFT left it. Their free energies are by ωB97M-V and the learned potential's vibrations, and are unsure by about 10 kJ/mol. ", "forms": [{"form": "[TiF(OH)₃(H₂O)₂]", "spin": "singlet", "shape": "octahedral", "donors": {"F": 1, "H₂O": 2, "OH": 3}, "free_energy_kJ_per_mol": 0}, {"form": "[TiF(OH)₃(H₂O)]", "spin": "singlet", "shape": "trigonal bipyramidal", "donors": {"F": 1, "OH": 3, "H₂O": 1}, "free_energy_kJ_per_mol": 1}]}, "its_clusters_with_outer_waters": [{"hydrogen_bonds_given_to_the_outer_waters": 7, "hydrogen_bonds_taken_from_them": 6, "ωB97M-V_charge_on_them_e": 0.08, "B3LYP-D4_bonds_to_the_centre_Å": {"F": [1.89], "OH": [1.797, 1.816, 1.931], "H₂O": [2.343, 2.359]}, "ωB97M-V_chemical_potential_less_that_with_no_outer_waters_kJ_per_mol": 6.7}], "the_first_cluster's_B3LYP-D4_atoms_Å": "Ti 0.000 0.000 0.000; F 0.158 1.836 -0.421; O -1.765 0.284 -1.539; O -1.210 0.073 1.327; O 1.558 -0.105 0.926; O 1.244 -0.114 -1.983; O -0.278 -1.880 -0.346; H 0.235 -2.294 -1.060; H 2.365 0.488 0.879; H -2.191 -0.103 1.265; H 0.717 0.152 -2.773; H 1.579 -1.035 -2.144; H -2.275 -0.554 -1.591; H -1.434 0.481 -2.449; O -0.456 0.981 -3.800; H -0.658 0.935 -4.746; H -0.271 1.934 -3.574; O 3.848 1.237 0.760; H 4.427 0.460 0.944; H 3.860 1.342 -0.220; O 0.566 -3.612 1.619; H 0.178 -2.995 0.949; H 0.258 -4.492 1.357; O 2.919 -2.454 0.589; H 2.428 -1.600 0.696; H 2.320 -3.090 1.036; O -3.849 -0.417 1.028; H -4.017 0.399 0.504; H -3.702 -1.113 0.352; O 2.078 -2.667 -2.006; H 2.725 -3.014 -2.638; H 2.516 -2.683 -1.116; O 5.224 -1.123 1.362; H 5.957 -1.362 0.776; H 4.491 -1.737 1.122; O -2.883 -2.169 -0.921; H -1.922 -2.259 -0.681; H -3.116 -2.952 -1.441; O -3.775 1.901 -0.533; H -4.446 2.037 -1.218; H -3.033 1.440 -0.989; O 0.090 3.353 -2.689; H 1.035 3.580 -2.867; H 0.109 2.889 -1.825; O 3.515 1.424 -1.989; H 4.179 0.938 -2.502; H 2.700 0.861 -2.015; O 2.787 3.834 -3.099; H 3.022 3.828 -4.039; H 3.116 2.971 -2.746"}, {"species": "[TiF(OH)₂(H₂O)₃]", "spin": "doublet", "spins_tried": ["doublet"], "ωB97M-V_⟨S²⟩": 0.752, "coordination_number": 6, "shape": "octahedral", "opposite_each_other": ["F and OH", "H₂O and H₂O", "H₂O and OH"], "bonds_to_the_centre": [{"donor": "F", "B3LYP-D4_lengths_Å": [1.909], "ωB97M-V_bond_orders": [0.58]}, {"donor": "OH", "B3LYP-D4_lengths_Å": [1.929, 1.95], "ωB97M-V_bond_orders": [0.71, 0.69]}, {"donor": "H₂O", "B3LYP-D4_lengths_Å": [2.168, 2.255, 2.355], "ωB97M-V_bond_orders": [0.3, 0.25, 0.19]}], "ωB97M-V_charges_e": {"Ti": 1.38, "F": -0.64, "H₂O, on average": 0.14, "OH, on average": -0.57}, "ωB97M-V_spin_on_the_centre": 0.98, "most_positive_proton": {"on": "O", "ωB97M-V_charge_e": 0.435, "B3LYP-D4_bond_length_Å": 0.971}, "ωB97M-V_levels_eV": {"highest filled": -7.588, "lowest empty": 0.562}, "ωB97M-V_dipole_D": 7.4, "ωB97M-V_SMD_solvation_energy_kJ_per_mol": -160.9, "B3LYP-D4_zero_point_energy_kJ_per_mol": 260.5, "symmetry_number": 1, "searched": {"relaxations by the learned potential": 132, "constitutions ranked by DFT": 7, "forms that DFT began to relax": 6}, "other_forms": [{"form": "[TiF(OH)₂(H₂O)₂]", "spin": "doublet", "shape": "trigonal bipyramidal", "donors": {"F": 1, "H₂O": 2, "OH": 2}, "free_energy_above_it_with_no_outer_waters_kJ_per_mol": {"ωB97M-V": 3.7, "PBE0-D3(BJ)": -3.1, "r²SCAN-D4": 2.2, "LC-ωPBE-D3(BJ)": -1.7}}], "B3LYP-D4_harmonic_wavenumbers_cm⁻¹": "78 104 112 122 130 143 149 157 169 181 185 196 215 229 281 292 334 342 356 406 477 487 506 522 540 553 568 641 1567 1573 1576 3750 3754 3763 3789 3818 3826 3828 3841", "B3LYP-D4_atoms_Å": "Ti 0.000 0.000 0.000; F 1.188 1.406 0.507; O 0.959 0.498 -2.092; O -0.952 -0.281 1.678; O -0.673 -1.473 -1.047; O -1.553 1.418 -0.528; O 1.707 -1.327 0.638; H 1.853 0.872 -2.044; H 1.032 -0.264 -2.688; H -0.559 -0.909 2.302; H -1.370 -2.020 -0.657; H -1.711 1.622 -1.464; H -2.429 1.313 -0.121; H 1.799 -2.134 0.105; H 2.582 -0.906 0.621", "its_clusters_with_outer_waters": [{"hydrogen_bonds_given_to_the_outer_waters": 8, "hydrogen_bonds_taken_from_them": 6, "ωB97M-V_charge_on_them_e": 0.01, "B3LYP-D4_bonds_to_the_centre_Å": {"F": [1.914], "OH": [1.983, 1.991], "H₂O": [2.091, 2.287, 2.303]}, "ωB97M-V_chemical_potential_less_that_with_no_outer_waters_kJ_per_mol": -25.4}], "the_first_cluster's_B3LYP-D4_atoms_Å": "Ti 0.000 0.000 0.000; F 0.204 1.644 0.959; O 1.468 0.959 -1.468; O -1.405 -0.802 1.161; O 0.304 -1.637 -1.077; O -1.547 0.720 -1.208; O 1.650 -0.756 1.418; H 2.301 1.402 -1.179; H 1.684 0.385 -2.231; H -1.109 -1.083 2.046; H -0.459 -2.246 -1.042; H -1.452 1.418 -1.927; H -2.438 0.772 -0.790; H 1.968 -1.625 1.077; H 2.472 -0.208 1.478; O 0.323 4.529 -2.212; H 1.058 4.732 -2.810; H 0.753 4.305 -1.345; O 4.103 0.437 1.349; H 4.636 0.538 2.152; H 4.491 -0.330 0.847; O 0.073 0.858 -4.970; H 0.553 0.164 -4.456; H 0.763 1.320 -5.471; O 4.832 -1.633 -0.217; H 4.005 -2.172 -0.212; H 5.529 -2.232 0.091; O 1.462 3.894 0.192; H 2.323 3.490 -0.051; H 0.942 3.122 0.510; O 0.098 -1.290 3.656; H 0.761 -1.113 2.951; H 0.261 -2.206 3.927; O -1.242 2.462 -3.142; H -0.729 1.947 -3.811; H -0.643 3.186 -2.836; O -3.644 0.469 0.533; H -4.322 -0.174 0.280; H -2.892 -0.073 0.912; O -2.192 -2.938 -0.288; H -2.053 -3.746 0.226; H -1.966 -2.193 0.334; O 3.647 2.320 -0.522; H 3.941 1.707 0.198; H 4.424 2.482 -1.078; O 2.401 -2.910 -0.106; H 1.595 -2.539 -0.575; H 2.217 -3.843 0.076; O 1.350 -1.008 -3.408; H 2.041 -1.632 -3.673; H 0.916 -1.386 -2.586"}], "run_times": ["a search by a learned potential (OrbMol-v2, with a cheap continuum), with single points by B3LYP-D4 in C-PCM water in PySCF, 2 runs (3 to 14 atoms): 18 to 167 s each on 8 vCPUs (AMD EPYC).", "relaxation of the likeliest forms by B3LYP-D4 in C-PCM water, in PySCF, 3 runs (14 to 15 atoms): 86 to 590 s each on 8 vCPUs (AMD EPYC, Intel Xeon).", "a search by a learned potential (OrbMol-v2, with a cheap continuum), with single points and forces by B3LYP-D4 in C-PCM water in PySCF, 2 runs (17 to 18 atoms): 189 to 292 s each on 8 vCPUs (AMD EPYC).", "relaxation of the likeliest forms by B3LYP-D4 in C-PCM water, in PySCF (3 atoms): 17 s on 4 vCPUs (AMD EPYC).", "vibrations by B3LYP-D4 in C-PCM water, in PySCF, 4 runs (2 to 11 atoms): 5 to 185 s each on 4 vCPUs (AMD EPYC).", "def2-TZVPD single points in PySCF, in four functionals in SMD water, and in ωB97M-V also in C-PCM and a vacuum, 10 runs (2 to 15 atoms): 5 to 427 s each on 4 vCPUs (AMD EPYC, Intel Xeon).", "vibrations by B3LYP-D4 in C-PCM water, in PySCF, 3 runs (12 to 15 atoms): 93 to 293 s each on 16 vCPUs (AMD EPYC, Intel Xeon).", "a search for forms with more bound waters by a learned potential (OrbMol-v2, with a cheap continuum), with single points by B3LYP-D4 in C-PCM water in PySCF (17 atoms): 42 s on 8 vCPUs (AMD EPYC).", "a search of outer waters by a learned potential (OrbMol-v2, with a cheap continuum), 3 runs (47 to 51 atoms): 482 to 730 s each on 32 vCPUs (AMD EPYC, Intel Xeon).", "relaxation with outer waters by B3LYP-D4 in C-PCM water, in PySCF, 6 runs (47 to 51 atoms): 488 to 1,090 s each on 16 vCPUs (AMD EPYC, Intel Xeon).", "a search of outer waters by a learned potential (OrbMol-v2, with a cheap continuum), with a closed-shell stand-in for the centre, 3 runs (47 to 51 atoms): 584 to 759 s each on 32 vCPUs (Intel Xeon).", "def2-TZVPD single points in PySCF, in three functionals in SMD water, 3 runs (47 to 51 atoms): 773 to 1,265 s each on 16 vCPUs (AMD EPYC).", "vibrations with outer waters by B3LYP-D4 in C-PCM water, in PySCF, 5 runs (50 to 51 atoms): 1,377 to 2,662 s each on 32 vCPUs (AMD EPYC, Intel Xeon).", "relaxation by B3LYP-D4 in C-PCM water, in PySCF (2 atoms): 17 s on 4 vCPUs (AMD EPYC)."]}